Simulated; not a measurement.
{"formula": "CdZnTe2", "space_group": "P3m1", "property": "refractive index and optical absorption", "method": {"name": "r²SCAN+rVV10 by independent particles, moved to HSE06's gap, without excitons, local fields, phonons or spin–orbit coupling", "program": "dft", "known_error": "In our tests on 54 crystals with direct gaps over 1.2 eV, it missed the refractive index measured below the gap by 3% on average, while Abbe numbers were about a quarter too high, and absorption near the edge was often only half the measured."}, "notes": ["If p, d or f levels of Te form a band edge, spin–orbit coupling mixes them, which can shrink the spread between polarisations.", "The onsets share the error of HSE06's gap. In our tests on 150 semiconductors to which it gave 1 to 4 eV, HSE06 missed the measured gap by 0.3 eV on average, and was up to about 1 eV too narrow in ionic ones.", "The remaining notes are on the crystal's structure and ground state.", "The gap in r²SCAN+rVV10 is typically 20 to 30% too narrow, by our tests.", "With spin–orbit coupling a gap in r²SCAN+rVV10 is usually too narrow, so it needn't be nearer the real one than the gap without."], "caution": "Some of these results are doubtful; see the notes after them.", "structure": {"cell": {"a": 4.434, "c": 7.355}, "sites": [["Cd", "1a", 0, 0, 0], ["Zn", "1b", "1/3", "2/3", 0.4924], ["Te", "1a", 0, 0, 0.3819], ["Te", "1b", "1/3", "2/3", 0.8508]], "relaxed_in": "r²SCAN+rVV10", "starting_structure": "a calculated one from the Alexandria database"}, "values": {"refractive_index_at_long_wavelengths": 2.69, "electronic_permittivity": 7.23, "refractive_index_at_589_nm": 2.98, "refractive_index_at_589_nm_by_polarisation": {"across c": 2.94, "along c": 3.08}, "birefringence_at_long_wavelengths": 0.044, "birefringence_at_589_nm": 0.137, "abbe_number": null, "onset_of_direct_absorption_at_1_per_μm_eV": 1.79, "onset_above_band_gap_eV": 0.1, "onset_of_direct_absorption_at_10_per_μm_eV": 3.13, "direct_absorption_at_589_nm_per_μm": 2.7, "efficiency_of_an_ideal_solar_cell_0.5_μm_thick_by_direct_absorption_percent": 25.0}, "ground_state": {"method": "r²SCAN+rVV10", "program": "dft", "energy_above_hull_meV_per_atom": 25, "magnetic_order": "none"}, "notes_on_the_results": {"notes": ["Every transition is moved up by 0.44 eV, which makes the least direct gap 1.69 eV, as in HSE06. That is also its band gap.", "The transition across r²SCAN+rVV10's least direct gap, at Γ, is allowed: its Kane energy 2|p|²/m is 5.30 eV, as a mean over polarisations (8.0 across c and 0.00 along c). That is summed over the 2 transitions within about 0.03 eV of the lowest.", "Some polarisation reaches 1 per μm at 1.73 eV, and at 1.97 eV all of them do, a spread of 0.23 eV. By axis, it is first reached at 1.73 eV across c and 1.97 eV along c.", "Up to 9 eV, the mean ε₂, smoothed, has peaks of 15 at 4.6 eV and 11 at 5.9 eV.", "Light of 589 nm lies above the direct gap, so the index there is the real part of a complex one, which we haven't tested and which can change fast with the wavelength. The mean index rises by 0.1412 from 656 to 486 nm, for an Abbe number of 14.1, which doesn't count, since the crystal absorbs at or near those wavelengths.", "Sunlight (AM1.5G) offers 22.8 mA/cm² above the band gap of 1.69 eV, of which a film 500 nm thick on a mirror, with no reflection at its front, absorbs 19.6. With only the radiative loss of a perfect absorber with that gap, a film's efficiency would be 25.0%.", "Spin–orbit coupling, which is left out, narrows the least direct gap by 0.31 eV, and may move the onsets by as much. The absorption at 589 nm could then be much stronger. A solar cell's efficiency could be far from this one.", "The remaining notes are on the crystal's structure and ground state.", "Another structure of this formula, one from the Materials Project in space group I-42d, lies 22 meV per atom below the crystal."]}, "run_times": {"this_property": ["HSE06 single point (4 atoms, 144 k-points): 12 s on 16 vCPUs (AMD EPYC).", "r²SCAN+rVV10 single point with independent-particle optics, 2 runs (4 atoms, 196 k-points): 15 s (1 k-point for the optics, 8 empty bands) and 4.1 min (23 empty bands) on 4 vCPUs (AMD EPYC).", "Together these used 21 vCPU-minutes."]}}